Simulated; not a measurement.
{"material": "amorphous Ti₀.₆Y₀.₄O₁.₈ on monolayer WS₂", "family": "amorphous insulators on monolayer channels", "design": {"channel": "WS2", "host": "Ti", "guest": "Y", "share": 0.4, "nitrogen": 0}, "what": "one cell of amorphous Ti₀.₆Y₀.₄O₁.₈", "formula": "Ti21Y14O63", "method": "Quenched from the melt with the learned potential PET-MAD, which also gave the vibrations, and relaxed with its cell in r²SCAN (our DFT code). The gap with vibrations is from one snapshot, so its difference from the gap at rest is noisy. A gap is at Γ. It passes over one filled level for every 20 anions, and up to as many empty ones that are spread over fewer than ten atoms. The optical permittivity is from r²SCAN in VASP.", "check_against_measurements": {"summary": "This method failed its check, against 20 barriers for holes by photoemission on MoS₂ and WS₂ of one or more layers. A change of insulator was 1.31 eV off (root mean square), where 0.5 was allowed and predicting no change gives 1.28. The values were 1.0 eV off, and the worst, one each of TiO₂ and ZnO, 2.5 eV. Three changes of channel on silica were 0.95 eV off, against 0.57. Six conduction edges by internal photoemission were from 0.4 eV too low to 1.4 eV too high. These figures are from before hydrogen was tethered to the anions in the melt. The channel's gap, which the barrier for electrons subtracts, is unchecked, as are the density, the permittivity and the bonds.", "properties": {}}, "caveats": ["By our own rule, a cell is partly crystallised if its cations' strongest Bragg peak is over half a perfect crystal's. Glassy ones have 0.15 to 0.4 of it, and some lie between.", "The hybrid's gaps of these glasses can miss those of real films by about 2 eV either way. Silica's is 9.9 eV against a measured 8.9 (Afanas'ev and Stesmans, 2000)."], "quench_ps": 14.7, "partly_crystallised": false, "density_g_cm3": 4.299, "optical_permittivity_zz": 4.495, "gap_ev": {"r2scan": 3.464, "hse06": 4.671, "dielectric_dependent_pbe0": 5.173, "dielectric_dependent_pbe0_with_vibrations": 4.944}, "cations": {"Ti": {"anions_around": 5.381, "median_bond_angstrom": 1.943}, "Y": {"anions_around": 7.286, "median_bond_angstrom": 2.335}}, "largest_force_left_ev_angstrom": 0.096, "structure_from_learned_potential": {"lattice_angstrom": [[10.789, 0.0, 0.0], [0.0, 10.789, 0.0], [0.0, 0.0, 10.789]], "sites_fractional": [["O", 0.9251, 0.8191, 0.6427], ["O", 0.0122, 0.3645, 0.4292], ["O", 0.434, 0.8039, 0.1396], ["O", 0.7874, 0.28, 0.3913], ["Ti", 0.0021, 0.5538, 0.3999], ["Y", 0.4936, 0.871, 0.8753], ["O", 0.4618, 0.9051, 0.3992], ["Ti", 0.187, 0.3383, 0.4613], ["Ti", 0.9917, 0.2765, 0.7319], ["O", 0.8394, 0.7, 0.1052], ["O", 0.6025, 0.3844, 0.6998], ["Ti", 0.4693, 0.8198, 0.5661], ["O", 0.8996, 0.6525, 0.8589], ["O", 0.3106, 0.8686, 0.591], ["O", 0.4785, 0.2709, 0.1293], ["Ti", 0.0797, 0.9374, 0.8979], ["O", 0.2835, 0.0675, 0.2263], ["O", 0.6101, 0.7316, 0.2815], ["Ti", 0.9394, 0.5937, 0.0127], ["Y", 0.7255, 0.4131, 0.5448], ["O", 0.2159, 0.6044, 0.7399], ["O", 0.3824, 0.6879, 0.9158], ["Y", 0.5839, 0.1027, 0.067], ["O", 0.4072, 0.9992, 0.0125], ["Y", 0.4877, 0.2362, 0.3487], ["Ti", 0.2338, 0.439, 0.725], ["Y", 0.8921, 0.0839, 0.063], ["O", 0.1195, 0.6005, 0.0134], ["Ti", 0.8722, 0.6602, 0.689], ["O", 0.3591, 0.1789, 0.5042], ["O", 0.3158, 0.3603, 0.3317], ["O", 0.0408, 0.9759, 0.233], ["O", 0.8188, 0.5486, 0.3953], ["Ti", 0.4083, 0.7639, 0.3085], ["Ti", 0.7574, 0.8397, 0.9991], ["Y", 0.1329, 0.7508, 0.5959], ["Y", 0.5165, 0.6025, 0.0912], ["O", 0.0642, 0.0292, 0.7542], ["Ti", 0.9282, 0.1963, 0.4129], ["O", 0.7214, 0.5989, 0.6584], ["O", 0.9921, 0.5219, 0.224], ["Y", 0.6761, 0.9304, 0.3426], ["Y", 0.5362, 0.5613, 0.7751], ["Ti", 0.3962, 0.5037, 0.4219], ["Ti", 0.757, 0.6523, 0.2655], ["O", 0.3252, 0.4342, 0.566], ["O", 0.8051, 0.0356, 0.7098], ["O", 0.3523, 0.4714, 0.0482], ["O", 0.9245, 0.9056, 0.9494], ["O", 0.1318, 0.1741, 0.3838], ["O", 0.8387, 0.802, 0.3309], ["O", 0.4291, 0.6734, 0.4778], ["O", 0.0495, 0.7219, 0.3996], ["O", 0.6177, 0.1757, 0.5587], ["O", 0.1337, 0.8051, 0.8014], ["Y", 0.8301, 0.3734, 0.2001], ["Ti", 0.6501, 0.0333, 0.6399], ["O", 0.1116, 0.3771, 0.8405], ["O", 0.2961, 0.2281, 0.9222], ["Y", 0.7299, 0.3352, 0.8836], ["O", 0.8723, 0.0201, 0.4317], ["O", 0.5777, 0.4635, 0.9489], ["O", 0.2606, 0.836, 0.2912], ["O", 0.5426, 0.4258, 0.4269], ["O", 0.6295, 0.7304, 0.9613], ["O", 0.9879, 0.5828, 0.5933], ["O", 0.5914, 0.0919, 0.2682], ["O", 0.5505, 0.2251, 0.8899], ["O", 0.5106, 0.7514, 0.7112], ["O", 0.7486, 0.9451, 0.1336], ["O", 0.9573, 0.2111, 0.8871], ["O", 0.8707, 0.4455, 0.0068], ["O", 0.6699, 0.9623, 0.9178], ["O", 0.1987, 0.8467, 0.0106], ["O", 0.1059, 0.0792, 0.0215], ["O", 0.7528, 0.2273, 0.0611], ["Ti", 0.9474, 0.9982, 0.6295], ["Ti", 0.9825, 0.8846, 0.3643], ["O", 0.8585, 0.3682, 0.7123], ["O", 0.3791, 0.4097, 0.7978], ["O", 0.9588, 0.1754, 0.5869], ["O", 0.0836, 0.9386, 0.504], ["Ti", 0.1399, 0.2476, 0.9606], ["O", 0.1769, 0.5182, 0.4082], ["Ti", 0.1262, 0.1355, 0.2157], ["Ti", 0.2178, 0.6896, 0.9028], ["Y", 0.2717, 0.0086, 0.4401], ["Ti", 0.4356, 0.3367, 0.9821], ["O", 0.1449, 0.2955, 0.1243], ["O", 0.6407, 0.8951, 0.5461], ["O", 0.1467, 0.3113, 0.6306], ["O", 0.5024, 0.0203, 0.72], ["Ti", 0.3065, 0.9208, 0.121], ["O", 0.9479, 0.1944, 0.2292], ["O", 0.685, 0.5172, 0.1875], ["Y", 0.2065, 0.4894, 0.187], ["Y", 0.46, 0.2344, 0.6897], ["O", 0.3806, 0.5908, 0.263]]}, "structure_after_r2scan": {"lattice_angstrom": [[11.029, -0.046, -0.226], [-0.046, 10.809, 0.042], [-0.226, 0.042, 10.561]], "sites_fractional": [["O", 0.9386, 0.8141, 0.619], ["O", 0.0023, 0.3643, 0.4105], ["O", 0.432, 0.7944, 0.151], ["O", 0.7812, 0.2764, 0.3916], ["Ti", 0.0035, 0.5573, 0.3903], ["Y", 0.4907, 0.8674, 0.8959], ["O", 0.4787, 0.8904, 0.4203], ["Ti", 0.1718, 0.3415, 0.4483], ["Ti", 0.979, 0.2928, 0.7244], ["O", 0.8419, 0.7067, 0.1038], ["O", 0.5838, 0.4153, 0.6816], ["Ti", 0.4848, 0.8795, 0.6043], ["O", 0.8944, 0.6556, 0.8528], ["O", 0.3157, 0.8665, 0.5981], ["O", 0.4805, 0.2783, 0.1236], ["Ti", 0.0826, 0.9269, 0.9031], ["O", 0.2836, 0.0725, 0.2326], ["O", 0.6075, 0.7251, 0.2973], ["Ti", 0.936, 0.5962, 0.0104], ["Y", 0.7166, 0.4282, 0.5339], ["O", 0.2444, 0.5992, 0.7347], ["O", 0.3873, 0.6897, 0.9145], ["Y", 0.5902, 0.1144, 0.0662], ["O", 0.4201, 0.9997, 0.0325], ["Y", 0.4606, 0.2238, 0.324], ["Ti", 0.2226, 0.4296, 0.7162], ["Y", 0.8888, 0.095, 0.0408], ["O", 0.1154, 0.6022, 0.0055], ["Ti", 0.8861, 0.6597, 0.6741], ["O", 0.3935, 0.1497, 0.5049], ["O", 0.2965, 0.3501, 0.3233], ["O", 0.0491, 0.9708, 0.2398], ["O", 0.8243, 0.5414, 0.3778], ["Ti", 0.4199, 0.7492, 0.3308], ["Ti", 0.7649, 0.8428, 0.0101], ["Y", 0.1451, 0.7485, 0.5918], ["Y", 0.5072, 0.5997, 0.0875], ["O", 0.0836, 0.0161, 0.7585], ["Ti", 0.9198, 0.1965, 0.4095], ["O", 0.7434, 0.6155, 0.6148], ["O", 0.9912, 0.5262, 0.207], ["Y", 0.6774, 0.9331, 0.3635], ["Y", 0.4741, 0.5673, 0.7464], ["Ti", 0.393, 0.4911, 0.4173], ["Ti", 0.7511, 0.6561, 0.2626], ["O", 0.3133, 0.4166, 0.5574], ["O", 0.8428, 0.0022, 0.7326], ["O", 0.3375, 0.472, 0.0339], ["O", 0.9295, 0.9042, 0.9559], ["O", 0.1313, 0.1725, 0.3891], ["O", 0.8329, 0.8033, 0.333], ["O", 0.4206, 0.6448, 0.488], ["O", 0.0516, 0.7235, 0.3903], ["O", 0.6718, 0.1907, 0.6864], ["O", 0.1226, 0.7838, 0.8035], ["Y", 0.8305, 0.3804, 0.1953], ["Ti", 0.68, 0.03, 0.7205], ["O", 0.1097, 0.3794, 0.8378], ["O", 0.289, 0.2199, 0.9335], ["Y", 0.7049, 0.3567, 0.8654], ["O", 0.8796, 0.0185, 0.4328], ["O", 0.5512, 0.4763, 0.9277], ["O", 0.2777, 0.8353, 0.3048], ["O", 0.5318, 0.402, 0.4166], ["O", 0.6273, 0.7507, 0.994], ["O", 0.0056, 0.5779, 0.5855], ["O", 0.5883, 0.0873, 0.2716], ["O", 0.538, 0.2331, 0.8891], ["O", 0.5275, 0.7615, 0.7169], ["O", 0.7522, 0.9576, 0.1309], ["O", 0.9601, 0.2101, 0.874], ["O", 0.8603, 0.4524, 0.9962], ["O", 0.6747, 0.9752, 0.9007], ["O", 0.215, 0.8469, 0.0079], ["O", 0.0992, 0.0756, 0.0242], ["O", 0.7516, 0.2377, 0.0471], ["Ti", 0.9619, 0.9958, 0.6267], ["Ti", 0.98, 0.8825, 0.3663], ["O", 0.8489, 0.387, 0.7062], ["O", 0.3643, 0.3826, 0.786], ["O", 0.9505, 0.175, 0.5922], ["O", 0.0916, 0.9365, 0.5044], ["Ti", 0.1354, 0.2409, 0.9561], ["O", 0.1698, 0.5167, 0.3938], ["Ti", 0.121, 0.1297, 0.2162], ["Ti", 0.2204, 0.6838, 0.9031], ["Y", 0.2712, 0.0015, 0.4421], ["Ti", 0.4222, 0.3383, 0.972], ["O", 0.1312, 0.2922, 0.1204], ["O", 0.6532, 0.9424, 0.5727], ["O", 0.1272, 0.3158, 0.6199], ["O", 0.494, 0.0072, 0.7277], ["Ti", 0.3174, 0.9167, 0.1348], ["O", 0.9427, 0.188, 0.2255], ["O", 0.684, 0.5233, 0.1736], ["Y", 0.1995, 0.4858, 0.1759], ["Y", 0.4717, 0.2333, 0.6822], ["O", 0.3791, 0.5809, 0.2596]]}, "run_times": ["r²SCAN and HSE06 on the channel in our DFT code, 2 runs (3 to 12 atoms): 22 to 28 s each on 16 vCPUs (AMD EPYC, Intel Xeon).", "melt, quench and vibrations of the glass with PET-MAD, 6 runs (98 atoms): 1,936 to 2,183 s each on 4 vCPUs (AMD EPYC).", "r²SCAN relaxation of the glass in our DFT code, 6 runs (98 atoms): 217 to 572 s each on 16 vCPUs (AMD EPYC, Intel Xeon).", "levels of the glass in our DFT code, once with HSE06 and twice with dielectric-dependent PBE0, 6 runs (98 atoms): 278 to 451 s each on 16 vCPUs (AMD EPYC).", "melt and quench of the film with PET-MAD, 16 runs (124 atoms): 1,839 to 3,782 s each on 4 vCPUs (AMD EPYC).", "relaxation of the sheet on the film with PET-MAD and D3, 16 runs (160 atoms): 332 to 733 s each on 4 vCPUs (AMD EPYC, Intel Xeon).", "r²SCAN+rVV10 relaxation of the stack in our DFT code, 16 runs (160 atoms): 65 to 120 s each on 16 vCPUs (AMD EPYC, Intel Xeon)."]}